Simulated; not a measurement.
{"title": "the first reaction of F₂ near the Si–Si back bond of (*Si)₂SiF₂, on Si(111), with one H on each top Si atom (after 1 HF)", "sort": "an etchant's first reaction at a bond", "process": "chemical etching, by neutral molecules or atoms in a vacuum, with no ions, light or solvent", "equation": "the surface + F₂(g) → F (on a further Si52) + F (on the site's own Si46), with the surface's Si43–Si46 (the named bond) and Si43–Si52 parted, and Si43–H74 formed", "notation": "A star marks an atom that is bound to the rest of the solid, a dot a dangling bond, and (g) one molecule or atom in the gas.", "surface": "Si(111), with one H on each top Si atom. On the reacting Si atom, F took the place of H. The surface had already been through (*Si)₃SiF + HF(g) → (*Si)₂SiF₂ + *SiH. Each earlier step gave the lowest such product that a search found, whatever its barrier.", "molecules": ["F₂, fluorine"], "method": {"slab": "The slab was cut from the bulk crystal, with 3 bilayers and an H-capped back. The lowest bilayer and its H are held. For this record DFT relaxed all but the 27 held atoms of the slab's 74 (Si₅₄H₁₈F₂), in a periodic cell of 11.53 by 11.53 Å at 120° (1.15 nm²) that is 25 Å high.", "dft": "Plane-wave PAW DFT, with a cutoff of 570 eV (around which the plane waves fade out), a 2×2 mesh of k-points shifted from Γ by 0.5 and 0.5 of a step, Gaussian smearing of 0.01 eV and a dipole correction. Each gas is one molecule in a box, at the same cutoff. Structures were converged on r²SCAN+rVV10's own forces, to 0.03 eV/Å unless a doubt says otherwise, by our optimiser, in which a learned potential only chooses the next point. Each energy is then a single point with a search for lower electronic states, magnetic ones included. The values in HSE06-D3(BJ), rev-vdW-DF2 and RPBE are such single points on r²SCAN+rVV10's structures, and not those methods' own minima or saddles. RPBE has no dispersion term, so can put a state that dispersion binds, as it does a large adsorbed molecule, far too high.", "search": "Paths were searched with the potential PET-MAD (PET-MAD-S 1.6, learned from r²SCAN without spin), with D3(BJ) added. From 5 choices of reacting atoms it relaxed 80 poses with the bonds half made, tried to climb from 16 of them to saddles, and drove the bonds from 10 other starts, and found 10 paths, repeats included. The choices were of these sorts: end on; side on. One of the lowest paths was then tried in DFT. A lower path, or another reaction altogether, may exist. Any barrier between the gas and the path's start wasn't searched for in DFT. Beside those counts, a second search from 40 new starts, with another learned potential, offered DFT no further path. Paths that begin after some other reaction were refused.", "clusters": "A value “on a cluster” is the slab's in HSE06-D3(BJ), plus the named method's less HSE06-D3(BJ)'s on H20F4Si11, which is cut from each structure around the reacting atoms, with H on its 15 cut bonds. A gas is its own cluster. Those runs are the DFT code's, all-electron and scalar-relativistic, with the functionals in x2c-TZVPPall with added diffuse functions, and with no counterpoise correction. Whatever the cluster leaves out, such as most of a molecule's binding by dispersion, stays the hybrid's.", "zero_point_terms": "They are harmonic, from the vibrations of 13 atoms at and around the reacting bonds, with all the others held.", "warnings": "The optimiser's points go through the program's interface for dynamics, which can warn of a trajectory's energy whenever the search jumps to an unrelated structure. A real change of electronic state at a given structure shows against its single point, and is then listed as a doubt."}, "known_errors": ["Where 17 saddles from the same search were set against experiments, mostly for small molecules on silicon and metals, r²SCAN+rVV10's energy from the gas was off by 0.38 eV on average (70% of their mean size), and too low in 16. Against seven measured activation energies of eliminations from silanes, halodisilanes and germanes in the gas, r²SCAN+rVV10 with zero-point terms was off by 0.18 eV on average (8%), and missed our mark on the changes between like reactions (0.28 eV off, or about 100% of their mean size). On those molecules ωB97M-V (7%) and CCSD(T) (5%) met our marks. The highest step of one atom's removal didn't predict the measured activation energies of eight whole etches of Si and SiO₂, and missed our mark. Three of those, all by halogens or their atoms, had a stage for which no path to a stable product was found, and the other five were off by 0.8 eV on average (about 80%).", "In a random 44 steps with a whole barrier, a harder search from another seed moved that by a mean 0.04 eV (3%), and lowered no highest saddle by over 0.05 eV, but in two it found only a barrier 0.3 or 0.5 eV (5 or 48%) higher. Of eight with a partial or stray path, it lowered one by 1.05 eV (75% of those barriers' mean). Of 11 with no barrier, it gave a saddle in one. ", "Energies are electronic ones, extrapolated to no smearing, with no zero-point, thermal or entropy terms and no spin–orbit coupling. They hold for this slab and coverage, and the slab's size wasn't varied for this case.", "A surface that earlier steps prepared may not be in its lowest form. ", "Only this bond was searched, so the etchant may react more easily at another. "], "doubts": ["Some of these results are doubtful; see the notes after them."], "reacting_bonds": {"mechanism_searched": "A search for the cleavage of just this bond found no path from the whole etchant and surface. So this one asked only for one F–F bond's parting beside it, and the equation tells what followed.", "how_the_search_began": "side on", "bonds_to_break": ["F75–F76"], "pairs_that_the_search_drew_together": ["Si46–F75", "Si43–F76"], "bonds_free_to_break_or_stay": ["Si46–Si43"]}, "outcome": "No barrier was found along this path. DFT followed it downhill to the reacted state. It starts 0.11 eV below the reactants apart, with the gas's nearest atom 2.7 Å from one of the surface's. That took a rough scan of the bonds' lengths out of a shallow minimum, which rose by no more than 0.02 eV.", "values": [{"quantity": "barrier from the path's start to its end", "definition": "No saddle was found, in r²SCAN+rVV10. The other methods didn't test that.", "eV": {"r²SCAN+rVV10": 0.0}}, {"quantity": "adsorption energy", "definition": "The energy of the path's start less that of the reactants apart. It's negative where the gas binds, before it reacts. Only places near the reacting sites were searched.", "eV": {"r²SCAN+rVV10": -0.11, "HSE06-D3(BJ)": -0.04, "rev-vdW-DF2": -0.09, "RPBE": 0.09, "ωB97M-V on a cluster": -0.07}, "agreement": "The slab's 3 methods with dispersion agree on the sign, and span 0.07 eV, or 64% of r²SCAN+rVV10's value. RPBE, without dispersion, has the opposite sign to r²SCAN+rVV10.", "zero_point_term_to_add_eV": {"r²SCAN+rVV10": 0.0}}, {"quantity": "reaction energy", "definition": "The energy of the path's end less that of the reactants apart. It's negative where the step releases energy. The product is the minimum in which this path ends, and may not be the lowest.", "eV": {"r²SCAN+rVV10": -6.14, "HSE06-D3(BJ)": -5.85, "rev-vdW-DF2": -5.91, "RPBE": -5.29, "ωB97M-V on a cluster": null}, "agreement": "The slab's 3 methods with dispersion agree on the sign, and span 0.29 eV, or 5% of r²SCAN+rVV10's value. RPBE, without dispersion, has the same sign as r²SCAN+rVV10.", "zero_point_term_to_add_eV": {"r²SCAN+rVV10": 0.04}}], "notes": ["ωB97M-V on a cluster gave no energy for the path's end. Its cluster would reach round the periodic cell."], "states": {"about": "All of these are r²SCAN+rVV10's, unless a key names another method. An atom's number is its place in the cell, and a bonded neighbour is any atom within about 1.3 times the sum of the covalent radii, which at a saddle can be a mere contact. Energies count from the surface before the step, with any arriving gas far away. Stiff vibrations are the harmonic ones above 1300 cm⁻¹, of the atoms around the reacting bonds alone. Bader's charges are left out where their basins were doubtful, and on a slab with covalent bonds between like atoms, where their signs can mislead. Löwdin's are on another scale, and are too positive by the electrons that their orbitals miss, as their mean shows. A slab's gap and edges are those of the whole thin slab at its k-points, surface states and underside included, so they aren't the material's own. Those points omit Γ, so they can overstate even the slab's gap, and serve only to compare states. Where a molecule has no bound empty level, its LUMO is a state of its box. The dipole is the whole cell's, and is positive where its positive end is on top.", "in_order": [{"state": "the surface before the step", "is": "a minimum", "lengths_Å": {"Si46–Si43": 2.36}, "stiff_vibrations_per_cm": [2053, 2154, 2172], "bonded_neighbours_Å": {"Si43": "Si47 2.34, Si52 2.35, Si46 2.36, Si28 2.38", "Si46": "F73 1.61, F72 1.62, Si45 2.36, Si43 2.36"}, "loewdin_charges_e": {"Si43": -0.06, "Si46": 1.19, "mean of all atoms": 0.04}, "gap_eV": {"r²SCAN+rVV10": 1.48, "HSE06-D3(BJ)": 1.9}, "band_edges_from_the_vacuum_eV": {"r²SCAN+rVV10": {"highest_filled": -5.38, "lowest_empty": -3.9}, "HSE06-D3(BJ)": {"highest_filled": -5.63, "lowest_empty": -3.73}}, "dipole_e_Å": -0.2}, {"state": "the arriving gas", "is": "a molecule of F₂", "lengths_Å": {"F75–F76": 1.4}, "bonded_neighbours_Å": {"F75": "F76 1.40", "F76": "F75 1.40"}, "loewdin_charges_e": {"F75": 0.02, "F76": 0.02, "mean of all atoms": 0.02}, "homo_lumo_gap_eV": {"r²SCAN+rVV10": 4.73, "HSE06-D3(BJ)": 7.19}}, {"state": "the path's start", "is": "a minimum", "energy_eV": -0.11, "lengths_Å": {"F75–F76": 1.4, "Si46–F75": 3.38, "Si43–F76": 4.04, "Si46–Si43": 2.36}, "stiff_vibrations_per_cm": [2053, 2172, 2178], "bonded_neighbours_Å": {"Si43": "Si47 2.34, Si52 2.35, Si46 2.36, Si28 2.39", "Si46": "F73 1.61, F72 1.62, Si45 2.36, Si43 2.36", "F75": "F76 1.40", "F76": "F75 1.40"}, "loewdin_charges_e": {"Si43": -0.06, "Si46": 1.19, "F75": 0.02, "F76": 0.01, "mean of all atoms": 0.04}, "gap_eV": {"r²SCAN+rVV10": 0.13, "HSE06-D3(BJ)": 1.4}, "dipole_e_Å": -0.2}, {"state": "the path's end", "is": "a minimum", "energy_eV": -6.14, "lengths_Å": {"F75–F76": 3.98, "Si46–F75": 1.6, "Si43–F76": 2.77, "Si46–Si43": 3.07}, "stiff_vibrations_per_cm": [1509, 2162, 2179], "bonded_neighbours_Å": {"Si43": "H74 1.74, Si28 2.37, Si47 2.37", "Si46": "F72 1.59, F73 1.60, F75 1.60, Si45 2.36", "F75": "Si46 1.60", "F76": "Si52 1.62"}, "loewdin_charges_e": {"Si43": 0.05, "Si46": 1.61, "F75": -0.47, "F76": -0.46, "mean of all atoms": 0.04}, "gap_eV": {"r²SCAN+rVV10": 1.25, "HSE06-D3(BJ)": 1.69}, "dipole_e_Å": -0.33, "other_bonds_since_the_reactants": "Si43–H74 and Si52–F76 formed, and Si43–Si52 parted"}]}, "structures": {"about": "Positions in Å of the reacting groups and the atoms that hold them, with the vacuum along +z. The minima and saddles are r²SCAN+rVV10's. The slab is periodic in its plane, so two bonded atoms may be printed a cell apart.", "the path's start": "Si28 1.95 5.53 11.49; Si43 1.84 5.53 13.88; Si45 3.78 2.15 13.86; Si46 3.28 4.10 15.09; Si47 1.88 7.77 14.57; Si52 -0.12 4.42 14.54; F72 2.31 3.54 16.25; F73 4.42 4.73 16.04; H74 4.54 4.83 13.71; F75 2.59 5.97 17.82; F76 1.19 5.90 17.85", "the path's end": "Si28 1.95 5.55 11.44; Si43 2.36 5.34 13.76; Si45 3.86 2.10 13.97; Si46 3.64 3.50 15.85; Si47 2.01 7.57 14.48; Si52 -0.69 4.17 15.00; F72 2.17 3.52 16.46; F73 4.43 2.64 16.94; H74 4.10 5.22 13.69; F75 4.27 4.95 16.10; F76 0.33 5.26 15.63"}, "notes_on_the_results": {"doubts": ["By the path's end, Si43–Si52 parted too. The search didn't ask for that, and the energies include it."]}, "run_times": ["r²SCAN+rVV10 relaxation, with the learned potential PET-MAD choosing the steps, 7 runs (72 to 76 atoms): 26 to 98 s each on 16 vCPUs (AMD EPYC).", "r²SCAN+rVV10 single point, with a search for lower electronic states, 9 runs (72 to 76 atoms): 39 to 87 s each on 16 vCPUs (AMD EPYC, Intel Xeon).", "search for the lowest product with the learned potential PET-MAD and D3(BJ), 2 runs (74 to 76 atoms): 104 to 205 s each on 16 vCPUs (AMD EPYC, Intel Xeon).", "r²SCAN+rVV10 relaxation of a molecule in the DFT code, with the learned potential PET-MAD choosing the steps, 2 runs (2 atoms): 11 to 16 s each on 8 vCPUs (AMD EPYC).", "r²SCAN+rVV10 single point of a molecule in the DFT code, with a search for lower electronic states, 2 runs (2 atoms): 17 to 18 s each on 8 vCPUs (AMD EPYC).", "relaxations with the learned potential PET-MAD and D3(BJ) (74 atoms): 138 s on 8 vCPUs (AMD EPYC).", "search for the step's paths with the learned potential PET-MAD and D3(BJ), 2 runs (76 atoms): 523 to 1,461 s each on 16 vCPUs (AMD EPYC, Intel Xeon).", "starts for a second search with the learned potential PET-MAD and D3(BJ), 2 runs (76 atoms): 234 to 241 s each on 8 vCPUs (AMD EPYC, Intel Xeon).", "searches for saddles and their ends with a learned potential, and not DFT, 2 runs (76 atoms): 168 to 347 s each on one shared H100.", "rev-vdW-DF2 single point of a molecule in the DFT code, with a search for lower electronic states (2 atoms): 8 s on 8 vCPUs (AMD EPYC).", "RPBE single point of a molecule in the DFT code, with a search for lower electronic states (2 atoms): 5 s on 8 vCPUs (AMD EPYC).", "HSE06-D3(BJ) single point of a molecule in the DFT code, with a search for lower electronic states (2 atoms): 14 s on 8 vCPUs (AMD EPYC).", "ωB97M-V single point of a molecule in the DFT code, with a search for lower electronic states (2 atoms): 33 s on 8 vCPUs (AMD EPYC).", "rev-vdW-DF2 single point, with a search for lower electronic states, 3 runs (74 to 76 atoms): 33 to 92 s each on 16 vCPUs (AMD EPYC, Intel Xeon).", "RPBE single point, with a search for lower electronic states, 3 runs (74 to 76 atoms): 24 to 90 s each on 16 vCPUs (AMD EPYC, Intel Xeon).", "HSE06-D3(BJ) single point, with a search for lower electronic states, 2 runs (74 to 76 atoms): 16 to 18 s each on one H200.", "ωB97M-V single point, with a search for lower electronic states, 2 runs (74 to 76 atoms): 39 to 45 s each on one H200.", "r²SCAN+rVV10 force constants by finite differences in the DFT code, 4 runs (74 to 76 atoms): 547 to 1,080 s each on 16 vCPUs (AMD EPYC, Intel Xeon 6975P-C).", "r²SCAN+rVV10 force constants by finite differences in the DFT code (2 atoms): 20 s on 8 vCPUs (AMD EPYC).", "r²SCAN+rVV10 search for saddles and their ends in the DFT code, with the learned potential PET-MAD choosing the steps (76 atoms): 328 s on 16 vCPUs (AMD EPYC).", "rev-vdW-DF2 single points on 2 structures in the DFT code, with a search for lower electronic states (76 atoms): 141 s on 16 vCPUs (AMD EPYC).", "RPBE single points on 2 structures in the DFT code, with a search for lower electronic states (76 atoms): 95 s on 16 vCPUs (AMD EPYC).", "HSE06-D3(BJ) single points on 2 structures in the DFT code, with a search for lower electronic states (76 atoms): 34 s on one H200.", "single points of a molecule or a capped cluster in HSE06-D3(BJ), ωB97M-V, r²SCAN+rVV10, in a triple-zeta basis, in the DFT code, 3 runs (2 to 35 atoms): 4 to 39 s each on 8 vCPUs (AMD EPYC).", "search for open lines to the bond with the learned potential PET-MAD and D3(BJ) (76 atoms): 409 s on 16 vCPUs (Intel Xeon).", "search for an intact product with the learned potential PET-MAD and D3(BJ) (76 atoms): 389 s on 16 vCPUs (AMD EPYC).", "HSE06-D3(BJ) single point, with a search for lower electronic states (76 atoms): 710 s on 16 vCPUs (AMD EPYC 9755).", "ωB97M-V single point, with a search for lower electronic states (76 atoms): 4,012 s on 16 vCPUs (Intel Xeon)."]}